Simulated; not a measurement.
{"series": "β-Hydride elimination from OEt in Si(OEt)Z3, in the gas", "what_changes": "the ligand Z, which stays", "about": "These values are gathered from the members' own records, and the series may have further members that aren't given here. A pair of members is compared in the methods that have both. The methods disagree on it if two put it in opposite orders, each by more than any stated margin, and it's otherwise too close to tell if one is within that margin. Signs are counted likewise. A percentage is null where the mean size is within the margin. Agreement between methods doesn't show that they're right.", "quantities": [{"quantity": "the reaction's enthalpy at 298 K, in kJ/mol", "methods_and_checks": ["Single points, in Gaussian bases, on PBE0-D3(BJ) structures, with shared vibrational and spin–orbit terms. CCSD(T) is in a triple-zeta basis, with MP2's correction to quadruple zeta. A member may never have been made. The check that follows covers only the members that are marked as within it. On 16 measured enthalpies of reductive elimination (of H2, CH4, SiH4 or a halogen, mostly from groups 13 and 14), ωB97M-V is off by a mean of 11 kJ/mol (3.7%), and passes the marks that were set beforehand."], "members": [{"member": "SiH3(OEt) (Z = H)", "ωB97M-V": 145.7, "PBE0-D3(BJ)": 147.7, "r²SCAN-D4": 145.4, "ωB97M(2)": 144.8, "CCSD(T)": 146.9}, {"member": "SiMe3(OEt) (Z = Me)", "ωB97M-V": 168.2, "PBE0-D3(BJ)": 168.8, "r²SCAN-D4": 168.1, "ωB97M(2)": 166.1, "CCSD(T)": 168.6}, {"member": "SiF3(OEt) (Z = F)", "ωB97M-V": 176.9, "PBE0-D3(BJ)": 179.6, "r²SCAN-D4": 179.9, "ωB97M(2)": 174.0, "CCSD(T)": 178.4}, {"member": "Si(NMe2)3(OEt) (Z = NMe2, dimethylamido)", "ωB97M-V": 184.8, "PBE0-D3(BJ)": 183.5, "r²SCAN-D4": 183.3, "ωB97M(2)": 180.7, "CCSD(T)": 184.7}, {"member": "Si(OMe)3(OEt) (Z = OMe, methoxo)", "ωB97M-V": 184.8, "PBE0-D3(BJ)": 185.7, "r²SCAN-D4": 185.3, "ωB97M(2)": 181.4, "CCSD(T)": 185.9}, {"member": "Si(OEt)4 (Z = OEt, ethoxo)", "ωB97M-V": 185.9, "PBE0-D3(BJ)": 186.7, "r²SCAN-D4": 185.7, "ωB97M(2)": 181.3, "CCSD(T)": 186.0}], "agreement": {"margin": 4.0, "all methods": {"on_each_member's_sign": {"agree": 6, "disagree": 0}, "on_each_pair's_order": {"agree": 11, "disagree": 0, "too_close_to_tell": 4}}, "PBE0-D3(BJ) against ωB97M-V": {"on_each_member's_sign": {"agree": 6, "disagree": 0}, "on_each_pair's_order": {"agree": 11, "disagree": 0, "too_close_to_tell": 4}, "mean_difference": 0.95, "mean_absolute_difference_as_percent_of_the_mean_size": 0.8, "mean_absolute_difference_in_changes_between_members_as_percent_of_their_mean_size": 9.4}, "r²SCAN-D4 against ωB97M-V": {"on_each_member's_sign": {"agree": 6, "disagree": 0}, "on_each_pair's_order": {"agree": 11, "disagree": 0, "too_close_to_tell": 4}, "mean_difference": 0.233, "mean_absolute_difference_as_percent_of_the_mean_size": 0.5, "mean_absolute_difference_in_changes_between_members_as_percent_of_their_mean_size": 9.7}, "ωB97M(2) against ωB97M-V": {"on_each_member's_sign": {"agree": 6, "disagree": 0}, "on_each_pair's_order": {"agree": 12, "disagree": 0, "too_close_to_tell": 3}, "mean_difference": -3.0, "mean_absolute_difference_as_percent_of_the_mean_size": 1.7, "mean_absolute_difference_in_changes_between_members_as_percent_of_their_mean_size": 9.7}, "CCSD(T) against ωB97M-V": {"on_each_member's_sign": {"agree": 6, "disagree": 0}, "on_each_pair's_order": {"agree": 12, "disagree": 0, "too_close_to_tell": 3}, "mean_difference": 0.7, "mean_absolute_difference_as_percent_of_the_mean_size": 0.4, "mean_absolute_difference_in_changes_between_members_as_percent_of_their_mean_size": 4.6}}}, {"quantity": "the saddle point's enthalpy over the separate reactants at 298 K, in kJ/mol", "methods_and_checks": ["Single points, in Gaussian bases, on PBE0-D3(BJ) structures, with shared vibrational and spin–orbit terms. CCSD(T) is in a triple-zeta basis, with MP2's correction to quadruple zeta. A member may never have been made. The check that follows covers only the members that are marked as within it. A check on 9 measured activation energies (of β-hydride elimination from alkyls of B, Al and Ga, and of the decay of SiH4, Si2H6 and GeH4) missed its marks, as only 5 gave a saddle in PBE0. With ωB97M-V added for such saddles, 9 of the same cases give one, and ωB97M-V is off by a mean of 10 kJ/mol (6.3%), and most on Si2H6, whose saddle lies under its products. Its changes between like molecules are 83% off, and too few are clear for a verdict."], "members": [{"member": "SiH3(OEt) (Z = H)", "ωB97M-V": 290.3, "PBE0-D3(BJ)": 278.4, "r²SCAN-D4": 275.0, "ωB97M(2)": 296.1, "CCSD(T)": 299.4}, {"member": "SiMe3(OEt) (Z = Me)", "ωB97M-V": 298.0, "PBE0-D3(BJ)": 286.7, "r²SCAN-D4": 281.8, "ωB97M(2)": 301.4, "CCSD(T)": 304.9}, {"member": "SiF3(OEt) (Z = F)", "ωB97M-V": 303.5, "PBE0-D3(BJ)": 295.5, "r²SCAN-D4": 288.2, "ωB97M(2)": 310.1, "CCSD(T)": 318.1}, {"member": "Si(NMe2)3(OEt) (Z = NMe2, dimethylamido)", "ωB97M-V": 298.4, "PBE0-D3(BJ)": 285.7, "r²SCAN-D4": 278.7, "ωB97M(2)": 298.1, "CCSD(T)": 302.5}, {"member": "Si(OMe)3(OEt) (Z = OMe, methoxo)", "ωB97M-V": 302.0, "PBE0-D3(BJ)": 292.5, "r²SCAN-D4": 286.0, "ωB97M(2)": 305.0, "CCSD(T)": 310.0}, {"member": "Si(OEt)4 (Z = OEt, ethoxo)", "ωB97M-V": 302.9, "PBE0-D3(BJ)": 294.0, "r²SCAN-D4": 283.7, "ωB97M(2)": 304.6, "CCSD(T)": 310.6}], "agreement": {"margin": 4.0, "all methods": {"on_each_member's_sign": {"agree": 6, "disagree": 0}, "on_each_pair's_order": {"agree": 7, "disagree": 0, "too_close_to_tell": 8}}, "PBE0-D3(BJ) against ωB97M-V": {"on_each_member's_sign": {"agree": 6, "disagree": 0}, "on_each_pair's_order": {"agree": 9, "disagree": 0, "too_close_to_tell": 6}, "mean_difference": -10.4, "mean_absolute_difference_as_percent_of_the_mean_size": 3.5, "mean_absolute_difference_in_changes_between_members_as_percent_of_their_mean_size": 40.7}, "r²SCAN-D4 against ωB97M-V": {"on_each_member's_sign": {"agree": 6, "disagree": 0}, "on_each_pair's_order": {"agree": 7, "disagree": 0, "too_close_to_tell": 8}, "mean_difference": -16.9, "mean_absolute_difference_as_percent_of_the_mean_size": 5.7, "mean_absolute_difference_in_changes_between_members_as_percent_of_their_mean_size": 40.2}, "ωB97M(2) against ωB97M-V": {"on_each_member's_sign": {"agree": 6, "disagree": 0}, "on_each_pair's_order": {"agree": 7, "disagree": 0, "too_close_to_tell": 8}, "mean_difference": 3.37, "mean_absolute_difference_as_percent_of_the_mean_size": 1.2, "mean_absolute_difference_in_changes_between_members_as_percent_of_their_mean_size": 56.0}, "CCSD(T) against ωB97M-V": {"on_each_member's_sign": {"agree": 6, "disagree": 0}, "on_each_pair's_order": {"agree": 8, "disagree": 0, "too_close_to_tell": 7}, "mean_difference": 8.4, "mean_absolute_difference_as_percent_of_the_mean_size": 2.8, "mean_absolute_difference_in_changes_between_members_as_percent_of_their_mean_size": 70.5}}}]}